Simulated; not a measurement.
{"formula": "AuInS", "space_group": "P2_1/c", "property": "point defect", "of": {"defect": "S on In's site"}, "method": {"name": "HSE06 supercell at one k-point, with the atoms held where r²SCAN left them after a search in PBEsol, and corrected for its size", "program": "VASP 6.6.1, with our DFT code for the band gap and the permittivities, and pydefect 0.10.1 for the correction"}, "notes": ["Charges from +3 to −3 were calculated, in a supercell of 48 atoms whose images lie 9.9 Å apart. There, at one mean-value k-point, away from Γ, VASP relaxed 30 defect structures with PBEsol, and then, with r²SCAN, the best at each charge that the defect held. A relaxation stops, often at its first step in the second functional, once it is predicted to gain under 4 meV more in the first or 8 meV in the second, and that gain is counted. One that runs out of steps may have up to 50 meV left. The size correction (after Kumagai and Oba) uses a static permittivity of 12 to 25 by axis.", "VASP then ran HSE06 on seven of the defect's structures and on the perfect cell, with the atoms held. Those are the states that were stable in r²SCAN or might become so, and the hybrid hasn't tested any other charge. The valence-band top is the perfect cell's highest level, moved by r²SCAN's step from its k-point to the true top, and the gap of 1.4 eV is HSE06's by our DFT code. These values leave out spin–orbit coupling, which hardly changes the ground state's gap.", "Only the nearest neighbours are listed, so longer bonds may be left out.", "The remaining notes are on the crystal's structure and ground state.", "The gap in r²SCAN is typically 20 to 30% too narrow, by our tests."], "caution": "Some of these results are doubtful; see the notes after them.", "structure": {"cell": {"a": 6.608, "b": 6.419, "c": 7.206, "beta": 114.58}, "sites": [["Au", "4e", 0.2342, 0.2417, 0.2561], ["In", "4e", 0.3674, 0.6139, 0.1963], ["S", "4e", 0.1397, 0.6263, 0.8017]], "relaxed_in": "r²SCAN", "starting_structure": "a calculated one from the Alexandria database"}, "values": {"host_band_gap_eV": 1.39, "stable_charges": [1, -1, -3], "further_charges_may_be_stable": true, "transition_levels": [{"charges": "+1/-1", "above_valence_band_eV": 0.77, "below_conduction_band_eV": 0.61}, {"charges": "-1/-3", "above_valence_band_eV": 1.35, "below_conduction_band_eV": 0.03}]}, "ground_state": {"method": "r²SCAN", "program": "our DFT code", "energy_above_hull_meV_per_atom": 42, "magnetic_order": "none"}, "notes_on_the_results": {"notes": ["A carrier is widely spread in the hybrid. In so small a cell its exchange with itself and the size correction then make its level too deep, so that isn't settled.", "A charge of +2 isn't counted, since its last carriers are probably the band's own, which only so small a cell holds near the defect.", "As the Fermi level rises through the gap, the defect's charge seems to go from +2 to +1, then −1, then −3. (+2/+1) isn't settled, and came out 0.05 eV above the valence-band top and 1.34 eV below the conduction-band bottom. (+1/−1) lies 0.77 eV above the valence-band top and 0.61 eV below the conduction-band bottom. It takes more than one electron at once, but there the charge 0 lies 0.08 eV higher, so near that a negative U isn't shown. (−1/−3) lies 1.35 eV above the valence-band top and 0.03 eV below the conduction-band bottom. It takes more than one electron at once, but there the charge −2 lies 0.10 eV higher, so near that a negative U isn't shown.", "Counting from the valence-band top, the study from r²SCAN's energies, in the same gap, has (+1/0) at 0.70 eV; (0/−1) at 0.76 eV.", "At a charge of +2, with one unpaired electron and 39% of the atoms' spin on one S, it has 1 S at 2.09 Å and 2 Au at 2.42 to 2.45 Å, where In had 2 S at 2.56 to 2.61 Å and 2 Au at 2.64 Å (of which 1 S is now 2.96 Å away). At a charge of +1, it has 1 S at 2.18 Å and 2 Au at 2.41 to 2.45 Å, where In had 2 S at 2.56 to 2.61 Å and 2 Au at 2.64 Å (of which 1 S is now 3.64 Å away), and lies 0.8 Å off the site. At a charge of −1, it has 2 Au at 2.37 to 2.40 Å and 1 In at 2.81 Å, where In had 2 S at 2.56 to 2.61 Å and 2 Au at 2.64 Å (of which 2 S are now 3.33 to 3.95 Å away), and lies 1.4 Å off the site. At a charge of −3, it has 1 Au at 2.31 Å and 2 In at 2.55 to 2.75 Å, where In had 2 S at 2.56 to 2.61 Å and 2 Au at 2.64 Å (of which 1 Au is now 3.13 Å away and 2 S are now 3.36 to 4.26 Å away), and lies 1.5 Å off the site.", "At a charge of +2 a carrier has a wide orbital, which in so small a cell gains up to 0.12 eV too much by exchange with itself, so it may be bound that much less.", "That near the valence-band top, and at so high a charge, (+2/+1) may not lie in the gap at all, given the error of the correction for the cell's size. That near the conduction-band bottom, and at so high a charge, (−1/−3) may not lie in the gap at all, given the error of the correction for the cell's size."], "on_the_method": {"known_error": "This sort of defect wasn't checked systematically, but donors' levels deeper than 0.1 eV were 0.3 eV from measured ones on average, and anion vacancies' 0.5 eV."}}, "run_times": {"this_property": ["Our DFT code, r²SCAN single point (12 atoms, 36 k-points): 12 s on 4 vCPUs (Intel Xeon).", "Our DFT code, HSE06 single point with band energies (12 atoms, 64 k-points, bands at 7 k-points): 3.3 min on 16 vCPUs (AMD EPYC).", "Our DFT code, r²SCAN single point with band energies (12 atoms, 80 k-points, bands at 4 k-points): 20 s on 4 vCPUs (Intel Xeon).", "Our DFT code, r²SCAN DFPT Γ-point phonons, permittivity and Born charges with their ground state (12 atoms, 90 k-points, 7×7×7 k-mesh for the density and further k-points of its own for the field's response): 2.1 min on 16 vCPUs (AMD EPYC).", "pydefect, finite-size charge corrections, 39 runs: 1 to 3 s each on 4 vCPUs, summing to 80 s.", "Its runs, timed or not, include those on the perfect crystal, and the semilocal search for the defect's structures."]}}